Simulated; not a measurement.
{"series": "A metal's adatom takes a ligand from the terrace and desorbs (the metal and its face: Re on Re(0001); the atoms of that element that it already has: 4; its other ligands, which are O atoms: 0; the atoms of that element on the cell's terrace: 1)", "what_changes": "the element that it takes", "about": "These values are gathered from the members' own records, and the series may have further members that aren't given here. A pair of members is compared in the methods that have both. The methods disagree on it if two put it in opposite orders, each by more than any stated margin, and it's otherwise too close to tell if one is within that margin. Signs are counted likewise. A percentage is null where the mean size is within the margin. Agreement between methods doesn't show that they're right.", "quantities": [{"quantity": "the reaction energy of the ligand's uptake, to the lowest adsorbed product found, in eV", "methods_and_checks": ["Plane-wave PAW DFT on slabs in the DFT code, with no zero-point terms. A learned potential proposed the structures, r²SCAN+rVV10 converged them, and any other method is a single point on those. This sort of step hasn't been checked against measurements. In a related check of 14 measured bonds of H, O, Cl and I atoms to metals, r²SCAN+rVV10 overbound by a mean 12% (28% in the four with a halogen), where RPBE erred by 5%. RPBE has no dispersion term, so can put a state that dispersion binds, as it does a large adsorbed molecule, far too high. The methods' agreement is therefore also counted without it."], "members": [{"member": "F", "note": "Its own record lists a doubt. It counts from a form of the surface 0.12 eV below the prepared one.", "r²SCAN+rVV10": 0.34, "rev-vdW-DF2": 0.33, "RPBE": 0.44}, {"member": "Cl", "note": "Its own record lists a doubt. It counts from a form of the surface 0.19 eV below the prepared one.", "r²SCAN+rVV10": 0.93, "rev-vdW-DF2": 0.78, "RPBE": 0.64}], "agreement": {"margin": 0.03, "all methods but RPBE": {"on_each_member's_sign": {"agree": 2, "disagree": 0}, "on_each_pair's_order": {"agree": 1, "disagree": 0}}, "all methods": {"on_each_member's_sign": {"agree": 2, "disagree": 0}, "on_each_pair's_order": {"agree": 1, "disagree": 0}}, "rev-vdW-DF2 against r²SCAN+rVV10": {"on_each_member's_sign": {"agree": 2, "disagree": 0}, "on_each_pair's_order": {"agree": 1, "disagree": 0}, "mean_difference": -0.08, "mean_absolute_difference_as_percent_of_the_mean_size": 12.6, "mean_absolute_difference_in_changes_between_members_as_percent_of_their_mean_size": 23.7}, "RPBE against r²SCAN+rVV10": {"on_each_member's_sign": {"agree": 2, "disagree": 0}, "on_each_pair's_order": {"agree": 1, "disagree": 0}, "mean_difference": -0.095, "mean_absolute_difference_as_percent_of_the_mean_size": 30.7, "mean_absolute_difference_in_changes_between_members_as_percent_of_their_mean_size": 66.1}}}, {"quantity": "the desorption energy of the lowest adsorbed product found, in eV", "methods_and_checks": ["Plane-wave PAW DFT on slabs in the DFT code, with no zero-point terms. A learned potential proposed the structures, r²SCAN+rVV10 converged them, and any other method is a single point on those. This sort of step hasn't been checked against measurements. In a related check of 14 measured bonds of H, O, Cl and I atoms to metals, r²SCAN+rVV10 overbound by a mean 12% (28% in the four with a halogen), where RPBE erred by 5%. RPBE has no dispersion term, so can put a state that dispersion binds, as it does a large adsorbed molecule, far too high. The methods' agreement is therefore also counted without it."], "members": [{"member": "F", "note": "Its own record lists a doubt.", "r²SCAN+rVV10": 4.01, "rev-vdW-DF2": 3.48, "RPBE": 1.92}, {"member": "Cl", "note": "Its own record lists a doubt.", "r²SCAN+rVV10": 5.73, "rev-vdW-DF2": 5.28, "RPBE": 3.06}], "agreement": {"margin": 0.03, "all methods but RPBE": {"on_each_member's_sign": {"agree": 2, "disagree": 0}, "on_each_pair's_order": {"agree": 1, "disagree": 0}}, "all methods": {"on_each_member's_sign": {"agree": 2, "disagree": 0}, "on_each_pair's_order": {"agree": 1, "disagree": 0}}, "rev-vdW-DF2 against r²SCAN+rVV10": {"on_each_member's_sign": {"agree": 2, "disagree": 0}, "on_each_pair's_order": {"agree": 1, "disagree": 0}, "mean_difference": -0.49, "mean_absolute_difference_as_percent_of_the_mean_size": 10.1, "mean_absolute_difference_in_changes_between_members_as_percent_of_their_mean_size": 4.7}, "RPBE against r²SCAN+rVV10": {"on_each_member's_sign": {"agree": 2, "disagree": 0}, "on_each_pair's_order": {"agree": 1, "disagree": 0}, "mean_difference": -2.38, "mean_absolute_difference_as_percent_of_the_mean_size": 48.9, "mean_absolute_difference_in_changes_between_members_as_percent_of_their_mean_size": 33.7}}}, {"quantity": "the reaction energy, to the product in the gas, in eV", "methods_and_checks": ["Plane-wave PAW DFT on slabs in the DFT code, with no zero-point terms. A learned potential proposed the structures, r²SCAN+rVV10 converged them, and any other method is a single point on those. This sort of step hasn't been checked against measurements. In a related check of 14 measured bonds of H, O, Cl and I atoms to metals, r²SCAN+rVV10 overbound by a mean 12% (28% in the four with a halogen), where RPBE erred by 5%. RPBE has no dispersion term, so can put a state that dispersion binds, as it does a large adsorbed molecule, far too high. The methods' agreement is therefore also counted without it."], "members": [{"member": "F", "note": "Its own record lists a doubt. It counts from a form of the surface 0.12 eV below the prepared one.", "r²SCAN+rVV10": 4.36, "rev-vdW-DF2": 3.82, "RPBE": 2.36}, {"member": "Cl", "note": "Its own record lists a doubt. It counts from a form of the surface 0.19 eV below the prepared one.", "r²SCAN+rVV10": 6.65, "rev-vdW-DF2": 6.06, "RPBE": 3.7}], "agreement": {"margin": 0.03, "all methods but RPBE": {"on_each_member's_sign": {"agree": 2, "disagree": 0}, "on_each_pair's_order": {"agree": 1, "disagree": 0}}, "all methods": {"on_each_member's_sign": {"agree": 2, "disagree": 0}, "on_each_pair's_order": {"agree": 1, "disagree": 0}}, "rev-vdW-DF2 against r²SCAN+rVV10": {"on_each_member's_sign": {"agree": 2, "disagree": 0}, "on_each_pair's_order": {"agree": 1, "disagree": 0}, "mean_difference": -0.565, "mean_absolute_difference_as_percent_of_the_mean_size": 10.3, "mean_absolute_difference_in_changes_between_members_as_percent_of_their_mean_size": 2.2}, "RPBE against r²SCAN+rVV10": {"on_each_member's_sign": {"agree": 2, "disagree": 0}, "on_each_pair's_order": {"agree": 1, "disagree": 0}, "mean_difference": -2.48, "mean_absolute_difference_as_percent_of_the_mean_size": 45.0, "mean_absolute_difference_in_changes_between_members_as_percent_of_their_mean_size": 41.5}}}]}